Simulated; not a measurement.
{"material": "TiN(001) on ZrO₂-ended BaZrO₃(001) (cubic perovskite structure)", "family": "metal films on oxides and halides", "design": {"metal": "TiN(001)", "substrate": "BaZrO3(001):ZrO2"}, "interface": "TiN(001) on ZrO₂-ended BaZrO₃(001) (cubic perovskite structure)", "metal_structure": "rock salt", "model": "A clean film on a clean face, at 0 K. It is strained to a common cell with at least six of its atoms to a layer, and never to a smaller one or a multiple of that, even where the two lattices match, so it usually meets the face at many different sites. The work of adhesion is the work to part them, or twice the metal's surface energy if that is less. The contact angle follows from it by the Young–Dupré equation.", "method": "r²SCAN+rVV10 with PAW at 450 eV, in the DFT code. The learned potential PET-MAD searched for the face's reconstruction and the film's placing, and DFT relaxed the lowest that it found, with the ceramic's lower half held and the film's outer layers rigid. There is no dipole correction. Each material's crystal and surface energy, and an insulator's band edges, were calculated once beforehand, and aren't among this design's timed runs.", "check_against_measurements": {"summary": "The work of adhesion was compared with published wetting, mostly read at second hand (Harding 1970, Ogino 1973, Li 1992, Gladkikh 2015, and others). Nearly all is of liquid drops, whose works were divided by 0.78, the median ratio of the liquids' measured tensions to the calculated surface energies. On 46 pairs, changes were 0.73 J/m² off, against 0.84 for predicting none, but changes of substrate alone were no better than predicting none, and Fe, Co and Ni on silica came out about 1 J/m² too low. So the least change is supported only for a change of metal. A single contact angle, fitted to all pairs, does better, at 0.60. Pairs that reacted in the laboratory were left out, though some are allowed here, such as Ti on MgO. The angle was not scored, and the height and the barrier are unchecked. Three pairs that were found later, on Y₂O₃ and BaTiO₃, were missed by 0.4 to 0.6 J/m², and leave those figures nearly as they are. Only 16 of the listed crystals were compared, so the rest are unchecked, as are films of Sb, Bi and compounds.", "properties": {"work of adhesion": {"bar": "missed, with an error in a change of 0.73 J/m² where at most 0.45 was allowed, and 73% of signs right where 80% were needed", "least_change_taken_as_resolved": "0.8 J/m²"}}, "failed": {"a work of adhesion's change between two substrates": "an error in a change of 0.68 J/m², against a bar of 0.45 and 0.60 for predicting no change"}}, "warnings": ["A barrier below about 1 eV may be no barrier at all, since r²SCAN's Fermi level stops near its own conduction edge, which lies up to 0.8 eV below HSE06's.", "The film is perfectly ordered, and none of its elements is let gather at a face. Its contact angle is only formal."], "caution": "Some of these results are doubtful; see the notes after them.", "work_of_adhesion_J_per_m2": 0.9, "work_to_part_J_per_m2": 0.9, "work_to_part_before_sides_relax_J_per_m2": 1.33, "work_to_part_by_PET_MAD_J_per_m2": 0.55, "given_back_as_sides_relax_J_per_m2": {"film": 0.26, "ceramic": 0.17}, "contact_angle_degrees": 120, "metal_surface_energy_J_per_m2": 1.78, "ceramic_surface_energy_mean_of_both_faces_J_per_m2": 1.36, "first_layer_above_highest_ceramic_atom_angstrom": 2.23, "first_layer_to_nearest_ceramic_atom": {"N–Ba": {"least_angstrom": 4.67, "mean_angstrom": 4.98, "film_atoms": 10, "film_atoms_near_the_least": 5, "near_means_within_angstrom": 0.35}, "N–O": {"least_angstrom": 2.94, "mean_angstrom": 3.06, "film_atoms": 10, "film_atoms_near_the_least": 9, "near_means_within_angstrom": 0.35}, "N–Zr": {"least_angstrom": 2.39, "mean_angstrom": 3.16, "film_atoms": 10, "film_atoms_near_the_least": 1, "near_means_within_angstrom": 0.35}, "Ti–Ba": {"least_angstrom": 4.83, "mean_angstrom": 5.03, "film_atoms": 10, "film_atoms_near_the_least": 6, "near_means_within_angstrom": 0.35}, "Ti–O": {"least_angstrom": 2.08, "mean_angstrom": 2.98, "film_atoms": 10, "film_atoms_near_the_least": 2, "near_means_within_angstrom": 0.35}, "Ti–Zr": {"least_angstrom": 3.09, "mean_angstrom": 3.29, "film_atoms": 10, "film_atoms_near_the_least": 6, "near_means_within_angstrom": 0.35}}, "in_the_top_angstrom_of_a_cell_of_the_bare_face": "2 O and 1 Zr", "area_angstrom2": 87.9, "film_principal_strains": [-0.0075, -0.0075], "angle_as_laid_between_film_shortest_in_plane_bond_and_face_shortest_repeat_degrees": 36.9, "k_mesh": [3, 3, 1], "electron_barrier_with_HSE06_edges_eV": 0.93, "ceramic_HSE06_gap_on_its_mesh_eV": 4.71, "barrier_range_over_the_middle_atoms_eV": 0.71, "barrier_definition": "The bulk's HSE06 conduction edge, lined up on the electrostatic potential at the slab's middle atoms, less the slab's r²SCAN+rVV10 Fermi level. The range is the span of those atoms' line-ups. That span is between single sites of a thin, relaxed slab, and isn't the mean's error. In 173 test designs the innermost atoms alone moved the mean by at most about 0.25 eV.", "bulk_HSE06_and_r2SCAN_edges_seconds_on_16_CPUs": 10, "structure_relaxed_by_PET_MAD": {"cell_angstrom": [[4.193, 8.387, 0.0], [-8.387, 4.193, 0.0], [0.0, 0.0, 26.414]], "elements": ["Ba", "Ba", "Ba", "Ba", "Ba", "O", "O", "O", "O", "O", "Zr", "Zr", "Zr", "Zr", "Zr", "O", "O", "O", "O", "O", "O", "O", "O", "O", "O", "Ba", "Ba", "Ba", "Ba", "Ba", "O", "O", "O", "O", "O", "Zr", "Zr", "Zr", "Zr", "Zr", "O", "O", "O", "O", "O", "O", "O", "O", "O", "O", "Ti", "Ti", "Ti", "Ti", "Ti", "Ti", "Ti", "Ti", "Ti", "Ti", "N", "N", "N", "N", "N", "N", "N", "N", "N", "N", "Ti", "Ti", "Ti", "Ti", "Ti", "Ti", "Ti", "Ti", "Ti", "Ti", "N", "N", "N", "N", "N", "N", "N", "N", "N", "N", "Ti", "Ti", "Ti", "Ti", "Ti", "Ti", "Ti", "Ti", "Ti", "Ti", "N", "N", "N", "N", "N", "N", "N", "N", "N", "N", "Ti", "Ti", "Ti", "Ti", "Ti", "Ti", "Ti", "Ti", "Ti", "Ti", "N", "N", "N", "N", "N", "N", "N", "N", "N", "N"], "positions_angstrom": [[-4.195, 4.19, 5.616], [-4.195, 8.383, 5.616], [-4.195, 12.576, 5.616], [-0.001, 4.19, 5.616], [-0.001, 8.383, 5.616], [-2.095, 6.294, 5.5], [-2.095, 10.487, 5.5], [-6.288, 6.294, 5.5], [2.098, 6.294, 5.5], [-2.095, 2.1, 5.5], [-2.097, 6.29, 7.541], [-2.097, 10.483, 7.541], [-6.29, 6.29, 7.541], [2.097, 6.29, 7.541], [-2.097, 2.097, 7.541], [-4.193, 6.29, 7.541], [-4.193, 10.483, 7.541], [0.0, 2.097, 7.541], [0.0, 6.29, 7.541], [-4.193, 2.097, 7.541], [-2.097, 4.193, 7.541], [-2.097, 8.387, 7.541], [-6.29, 4.193, 7.541], [2.097, 4.193, 7.541], [2.097, 8.387, 7.541], [-4.212, 4.145, 9.716], [-4.175, 8.443, 9.719], [0.054, -0.015, 9.716], [-0.002, 4.197, 9.807], [-0.054, 8.41, 9.715], [-2.294, 6.295, 9.746], [-2.095, 10.492, 9.69], [-6.086, 6.294, 9.746], [2.098, 6.499, 9.745], [-2.094, 1.904, 9.745], [-2.096, 6.329, 11.711], [-2.098, 10.489, 11.75], [-6.29, 6.264, 11.71], [2.127, 6.296, 11.708], [-2.13, 2.103, 11.709], [-4.192, 6.305, 12.32], [-4.188, 10.481, 11.628], [0.055, 2.11, 11.599], [-0.05, 6.294, 11.6], [-4.196, 2.112, 11.625], [-2.092, 4.148, 11.605], [-2.084, 8.398, 11.628], [-6.297, 4.196, 11.636], [2.091, 4.255, 11.596], [2.101, 8.398, 12.322], [2.982, 14.266, 14.754], [2.538, 11.387, 14.751], [2.102, 8.408, 14.41], [5.861, 13.822, 14.756], [0.004, 14.702, 14.41], [-0.381, 11.778, 14.621], [-0.82, 8.798, 14.622], [5.416, 10.945, 14.752], [-3.36, 12.217, 14.622], [0.392, 17.623, 14.624], [4.199, 12.605, 14.571], [3.773, 9.687, 14.547], [3.331, 6.709, 14.484], [-1.271, 16.373, 14.547], [1.282, 13.031, 14.548], [0.876, 10.113, 14.478], [4.625, 15.521, 14.547], [-1.696, 13.475, 14.48], [-2.09, 10.507, 14.303], [1.708, 15.928, 14.481], [4.634, 15.574, 16.69], [4.196, 12.604, 16.74], [3.761, 9.637, 16.688], [3.361, 6.749, 16.657], [1.666, 15.961, 16.655], [1.229, 13.041, 16.69], [0.841, 10.074, 16.655], [-1.221, 16.361, 16.69], [-1.658, 13.442, 16.655], [-2.093, 10.508, 16.6], [2.94, 14.288, 16.708], [2.515, 11.344, 16.706], [2.103, 8.411, 16.624], [5.883, 13.863, 16.708], [0.006, 14.7, 16.624], [-0.418, 11.758, 16.641], [-0.84, 8.834, 16.642], [5.458, 10.92, 16.706], [-3.341, 12.181, 16.643], [0.429, 17.643, 16.644], [2.941, 14.284, 18.802], [2.522, 11.349, 18.802], [2.103, 8.413, 18.802], [5.877, 13.865, 18.802], [0.006, 14.703, 18.802], [-0.413, 11.768, 18.802], [-0.833, 8.833, 18.802], [5.457, 10.929, 18.802], [-3.349, 12.187, 18.802], [0.425, 17.638, 18.802], [4.199, 12.607, 18.802], [3.78, 9.671, 18.802], [3.361, 6.736, 18.802], [-1.252, 16.381, 18.802], [1.264, 13.026, 18.802], [0.845, 10.091, 18.802], [4.619, 15.542, 18.802], [-1.671, 13.445, 18.802], [-2.091, 10.51, 18.802], [1.683, 15.961, 18.802], [4.619, 15.542, 20.914], [4.199, 12.607, 20.914], [3.78, 9.671, 20.914], [3.361, 6.736, 20.914], [1.683, 15.961, 20.914], [1.264, 13.026, 20.914], [0.845, 10.091, 20.914], [-1.252, 16.381, 20.914], [-1.671, 13.445, 20.914], [-2.091, 10.51, 20.914], [2.941, 14.284, 20.914], [2.522, 11.349, 20.914], [2.103, 8.413, 20.914], [5.877, 13.865, 20.914], [0.006, 14.703, 20.914], [-0.413, 11.768, 20.914], [-0.833, 8.833, 20.914], [5.457, 10.929, 20.914], [-3.349, 12.187, 20.914], [0.425, 17.638, 20.914]]}, "structure_relaxed_by_DFT": {"cell_angstrom": [[4.193, 8.387, 0.0], [-8.387, 4.193, 0.0], [0.0, 0.0, 26.414]], "elements": ["Ba", "Ba", "Ba", "Ba", "Ba", "O", "O", "O", "O", "O", "Zr", "Zr", "Zr", "Zr", "Zr", "O", "O", "O", "O", "O", "O", "O", "O", "O", "O", "Ba", "Ba", "Ba", "Ba", "Ba", "O", "O", "O", "O", "O", "Zr", "Zr", "Zr", "Zr", "Zr", "O", "O", "O", "O", "O", "O", "O", "O", "O", "O", "Ti", "Ti", "Ti", "Ti", "Ti", "Ti", "Ti", "Ti", "Ti", "Ti", "N", "N", "N", "N", "N", "N", "N", "N", "N", "N", "Ti", "Ti", "Ti", "Ti", "Ti", "Ti", "Ti", "Ti", "Ti", "Ti", "N", "N", "N", "N", "N", "N", "N", "N", "N", "N", "Ti", "Ti", "Ti", "Ti", "Ti", "Ti", "Ti", "Ti", "Ti", "Ti", "N", "N", "N", "N", "N", "N", "N", "N", "N", "N", "Ti", "Ti", "Ti", "Ti", "Ti", "Ti", "Ti", "Ti", "Ti", "Ti", "N", "N", "N", "N", "N", "N", "N", "N", "N", "N"], "positions_angstrom": [[-4.195, 4.19, 5.616], [-4.195, 8.383, 5.616], [-4.195, 12.576, 5.616], [-0.001, 4.19, 5.616], [-0.001, 8.383, 5.616], [-2.095, 6.294, 5.5], [-2.095, 10.487, 5.5], [-6.288, 6.294, 5.5], [2.098, 6.294, 5.5], [-2.095, 2.1, 5.5], [-2.097, 6.29, 7.541], [-2.097, 10.483, 7.541], [-6.29, 6.29, 7.541], [2.097, 6.29, 7.541], [-2.097, 2.097, 7.541], [-4.193, 6.29, 7.541], [-4.193, 10.483, 7.541], [0.0, 2.097, 7.541], [0.0, 6.29, 7.541], [-4.193, 2.097, 7.541], [-2.097, 4.193, 7.541], [-2.097, 8.387, 7.541], [-6.29, 4.193, 7.541], [2.097, 4.193, 7.541], [2.097, 8.387, 7.541], [-4.218, 4.145, 9.726], [-4.168, 8.434, 9.73], [0.048, -0.023, 9.728], [-0.002, 4.193, 9.829], [-0.048, 8.413, 9.728], [-2.279, 6.283, 9.725], [-2.1, 10.488, 9.661], [-6.103, 6.292, 9.724], [2.092, 6.477, 9.725], [-2.092, 1.915, 9.724], [-2.092, 6.328, 11.709], [-2.096, 10.485, 11.771], [-6.296, 6.254, 11.709], [2.133, 6.285, 11.709], [-2.134, 2.103, 11.71], [-4.191, 6.302, 12.225], [-4.184, 10.44, 11.612], [0.047, 2.115, 11.622], [-0.046, 6.276, 11.633], [-4.203, 2.136, 11.6], [-2.082, 4.148, 11.633], [-2.054, 8.398, 11.602], [-6.33, 4.186, 11.61], [2.079, 4.24, 11.623], [2.1, 8.391, 12.224], [2.987, 14.254, 14.632], [2.55, 11.39, 14.628], [2.102, 8.404, 14.304], [5.848, 13.817, 14.636], [0.004, 14.7, 14.304], [-0.379, 11.788, 14.489], [-0.808, 8.792, 14.491], [5.413, 10.955, 14.632], [-3.373, 12.219, 14.489], [0.388, 17.61, 14.49], [4.199, 12.603, 14.499], [3.77, 9.681, 14.465], [3.329, 6.708, 14.382], [-1.267, 16.368, 14.467], [1.278, 13.033, 14.466], [0.877, 10.11, 14.374], [4.628, 15.523, 14.468], [-1.696, 13.473, 14.376], [-2.091, 10.503, 14.163], [1.706, 15.925, 14.38], [4.641, 15.584, 16.585], [4.198, 12.602, 16.648], [3.756, 9.623, 16.582], [3.366, 6.741, 16.537], [1.674, 15.962, 16.536], [1.219, 13.045, 16.582], [0.841, 10.079, 16.533], [-1.207, 16.354, 16.585], [-1.663, 13.437, 16.535], [-2.09, 10.506, 16.444], [2.944, 14.29, 16.591], [2.512, 11.348, 16.589], [2.102, 8.41, 16.527], [5.885, 13.858, 16.592], [0.006, 14.7, 16.527], [-0.417, 11.759, 16.532], [-0.838, 8.833, 16.533], [5.454, 10.917, 16.59], [-3.344, 12.18, 16.532], [0.429, 17.64, 16.532], [2.941, 14.281, 18.691], [2.522, 11.345, 18.691], [2.102, 8.41, 18.691], [5.876, 13.861, 18.691], [0.006, 14.7, 18.691], [-0.414, 11.765, 18.691], [-0.833, 8.829, 18.691], [5.457, 10.926, 18.691], [-3.349, 12.184, 18.691], [0.425, 17.635, 18.691], [4.199, 12.603, 18.691], [3.78, 9.668, 18.691], [3.36, 6.733, 18.691], [-1.252, 16.377, 18.691], [1.264, 13.023, 18.691], [0.844, 10.087, 18.691], [4.618, 15.539, 18.691], [-1.672, 13.442, 18.691], [-2.091, 10.507, 18.691], [1.683, 15.958, 18.691], [4.618, 15.539, 20.804], [4.199, 12.603, 20.804], [3.78, 9.668, 20.804], [3.36, 6.733, 20.804], [1.683, 15.958, 20.804], [1.264, 13.023, 20.804], [0.844, 10.087, 20.804], [-1.252, 16.377, 20.804], [-1.672, 13.442, 20.804], [-2.091, 10.507, 20.804], [2.941, 14.281, 20.804], [2.522, 11.345, 20.804], [2.102, 8.41, 20.804], [5.876, 13.861, 20.804], [0.006, 14.7, 20.804], [-0.414, 11.765, 20.804], [-0.833, 8.829, 20.804], [5.457, 10.926, 20.804], [-3.349, 12.184, 20.804], [0.425, 17.635, 20.804]]}, "notes_on_the_results": {"warnings": ["The ceramic's top, from which the height is taken, is at its highest O, and 0.50 Å above the bare face's. Of the atoms in its outer 1 Å, 2 of 10 O have risen by 0.50 Å and 3 of 10 O have sunk by 0.10 to 0.11 Å. The rest have kept their heights within 0.1 Å."]}, "run_times": ["search of a film's placings with PET-MAD (130 atoms): 145 s on 16 vCPUs (AMD EPYC).", "r²SCAN+rVV10 relaxation of a slab, 5 runs (50 to 130 atoms): 54 to 241 s each on 16 vCPUs (AMD EPYC).", "r²SCAN+rVV10 levels of a slab (130 atoms): 79 s on 16 vCPUs (AMD EPYC)."]}